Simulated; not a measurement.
{"formula": "CeRu2Si2", "space_group": "I4/mmm", "property": "relaxed structure and ground state", "method": {"name": "PBEsol", "program": "dft", "in_general": "The crystal is relaxed with density functional theory in a plane-wave PAW code, using PBEsol, a GGA functional, with spin. DFT starts from a learned potential's guess (PET-MAD or PET-OMat) where that lies near the starting structure, and from the starting structure too where the guess goes far. A few collinear magnetic orders are tried wherever a moment survives, and the relaxation keeps the starting symmetry unless such an order lowers it. All this is at 0 K, for perfectly ordered crystals, without zero-point energy, spin–orbit coupling, a Hubbard U or long-range dispersion forces."}, "notes": ["Ce's 4f electrons are in the valence. Functionals often place such levels poorly, and we haven't tested PBEsol on them."], "structure": {"cell": {"a": 4.154, "c": 9.599}, "sites": [["Ce", "2a", 0, 0, 0], ["Ru", "4d", 0, 0.5, 0.25], ["Si", "4e", 0, 0, 0.3686]], "relaxed_in": "PBEsol", "starting_structure": "a measured one from the Crystallography Open Database", "before_relaxation": {"space_group": "I4/mmm", "cell": {"a": 4.185, "c": 9.794}, "sites": [["Ce", "2a", 0, 0, 0], ["Ru", "4d", 0, 0.5, 0.25], ["Si", "4e", 0, 0, 0.3684]]}}, "values": {"volume_Å3_per_atom": 16.56, "density_g_per_cm3": 7.99, "formation_energy_eV_per_atom": -0.869, "band_gap_eV": 0.0, "magnetic_order": "antiferromagnetic", "net_spin_moment_μB_per_formula_unit": 0.0, "largest_atomic_spin_moment_μB": 0.26}, "measured": ["Measured at an unlisted temperature: a = 4.185 Å and c = 9.794 Å (Lejay et al., Journal of Crystal Growth 130, 238, 1993; COD 1527725). The relaxed volume is 3.4% smaller. In the measured cell, the relaxed fractional coordinates put every atom within 0.01 Å of its measured place."], "notes_on_the_results": {"notes": ["Relaxed CeRu₂Si₂: space group I4/mmm, 5 atoms in the primitive cell, 16.56 Å³ per atom, 7.99 g/cm³", "Neighbours: Ce has 8 Ru at 3.17 Å and 8 Si at 3.20 Å [2 more Si at 3.54 Å]. Ru has 4 Si at 2.37 Å, 4 Ru at 2.94 Å and 4 Ce at 3.17 Å. Si has 4 Ru at 2.37 Å, 1 Si at 2.52 Å and 4 Ce at 3.20 Å [1 more Ce at 3.54 Å].", "Formation energy: −0.869 eV per atom, from fcc Ce (space group Fm-3m), hcp Ru (space group P6_3/mmc) and Si (space group Fd-3m).", "Magnetism: undecided, since the lowest states are too close to rank with confidence. The results here are for one of them, which is antiferromagnetic, with no net moment. Spins are parallel out to 4.15 Å, and opposed in all of the Ce–Ce pairs at 5.63 Å and in none at 5.87 Å. The spins form alternating (001) layers, 4.8 Å apart. The moments within atomic spheres, whose radii are about 0.4 of each atom's shortest bond and so grow with it, are Ce ±0.26 μB. A first search missed these moments, which only some starts reach. DFT often gives such a metal moments that the real one lacks, so these may not be real.", "This is the lowest state found from six collinear starts. On the structure relaxed from parallel spins, rougher runs with fewer k-points give the states these energies in meV per Ce, by the share of Ce–Ce pairs that are opposed: this order (all at 5.63 Å), −1.9; no moments, 0. With the full k-points, and relaxed only where that promised a gain, this state lies 1.8 meV per Ce below the state without moments. Relaxing this order promised next to no gain, so its structure is the one to which the parallel start relaxed.", "Band gap (PBEsol): none, so it is a metal. The density of states at the Fermi level, averaged over about 0.1 eV, is 1.01 per eV per atom."]}, "run_times": {"this_calculation": ["PBEsol single point, 21 runs: from 2 s (5 atoms, 400 k-points, light settings) to 43 s (10 atoms, 576 k-points, spin-polarised) on 4 vCPUs, summing to 6.2 min.", "PBEsol single point, 3 runs (spin-polarised): from 25 s (5 atoms, 1,152 k-points) to 34 s (10 atoms, 576 k-points) on 16 vCPUs (AMD EPYC), summing to 88 s.", "PBEsol relaxation (5 atoms, 512 k-points, 8 steps): 16 s on 4 vCPUs (AMD EPYC).", "PBEsol single point with band energies, 2 runs (10 atoms, 576 k-points, bands at 144 k-points, spin-polarised): 23 to 41 s each on 16 vCPUs (AMD EPYC).", "Together these used 66 vCPU-minutes."]}}